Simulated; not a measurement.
{"formula": "Am3Si4", "space_group": "Immm", "property": "relaxed structure and formation energy", "method": {"name": "r²SCAN", "program": "dft", "known_error": "On compounds of Pa to Cm in our tests, with or without rVV10, it missed over 50 measured formation enthalpies by 0.07 to 0.08 eV per atom and 147 volumes by 2.2% on average."}, "notes": ["DFT took every step of the relaxation. No distortion of lower symmetry was looked for, except any that an order of spins or orbitals brings, so the crystal may be unstable against one.", "The values with spin–orbit coupling rest on a further run, with no atom moved and the spins started along c. All the others leave it out. With Pa to Cm we haven't tested the coupling's effect on the formation energy against measurement, and it can differ much between functionals and between programs.", "The hull is built from a list of measured and predicted phases of these elements, in the same method. Most of those were relaxed by a learned potential and then loosely by DFT, which in a few left the potential's cell as it was.", "In our tests the cohesive energies of Th to Cm missed by up to 1 eV per atom.", "The density takes Am's mass number as 243.", "The states at the Fermi level are averaged over about 0.1 eV.", "A label such as Am1 counts that element's sites, in the structure's order.", "Rough estimates, from structures that learned potentials relaxed, put some other structures of this formula higher, and DFT didn't calculate them.", "Nearly all the compounds of Am from which the hull is built are copies of like elements' compounds, so a missing competing phase is likelier than usual.", "A partly filled 5f shell has several states in r²SCAN, and a calculation can end in one that is up to 0.1 eV per atom above the lowest, with another gap and another ranking of the magnetic orders. In our tests, r²SCAN's volumes for metals with moments on americium ran from 4 to 15% too large. In our tests against measurement, r²SCAN bound trivalent americium too weakly, by about 0.8 eV for each Am atom, and tetravalent by 0.4. So it can make americium divalent where it really isn't.", "The moments on americium are the spins alone, without the orbital moment. In trivalent americium, the usual kind, the orbital moment cancels the spin, so americium may really have no moment.", "Americium has no stable isotope, so this crystal is radioactive.", "DFT can miss strong correlation in the 5f bands of americium, so the real states at the Fermi level may be quite different.", "r²SCAN can give a metal moments that are too large, or that the real one lacks, and can choose the wrong order."], "caution": "Some of these results are doubtful; see the notes after them.", "structure": {"cell": {"a": 3.92, "b": 4.325, "c": 18.033}, "sites": [["Am", "2a", 0, 0, 0], ["Am", "4j", 0.5, 0, 0.1871], ["Si", "4i", 0, 0, 0.4352], ["Si", "4j", 0.5, 0, 0.3617]], "relaxed_in": "r²SCAN", "before_relaxation": {"source": "a guess, made by putting other elements into another crystal's structure, with its cell estimated from like compounds, by learned potentials and a fit to DFT's volumes", "space_group": "Immm", "cell": {"a": 3.936, "b": 4.357, "c": 17.851}, "sites": [["Am", "2a", 0, 0, 0], ["Am", "4j", 0.5, 0, 0.1822], ["Si", "4i", 0, 0, 0.4341], ["Si", "4j", 0.5, 0, 0.3529]]}}, "values": {"formation_energy_eV_per_atom": -0.613, "energy_above_hull_meV_per_atom": 0, "cohesive_energy_eV_per_atom": 4.26, "band_gap_eV": 0.0, "states_at_fermi_level_per_eV_per_atom": 0.6, "unenhanced_sommerfeld_coefficient_mJ_per_K2_per_mol_of_atoms": 1.42, "density_g_per_cm3": 9.14, "volume_Å3_per_atom": 21.84, "magnetic_order": "ferrimagnetic", "kind_of_order_is_decided_in_this_method": true, "net_moment_μB_per_formula_unit": 7.83, "formation_energy_with_spin_orbit_eV_per_atom": -0.637, "band_gap_with_spin_orbit_eV": 0.0, "states_at_fermi_level_with_spin_orbit_per_eV_per_atom": 1.0, "dimensions_of_bonding": 3, "is_polar": false, "nearest_neighbours_Å": {"Si–Si": 2.34, "Am–Si": 3.05}, "neighbours": {"Am1": "12 Si (8 at 3.14 and 4 at 3.30 Å)", "Am2": "7 Si (4 at 3.05, 2 at 3.09 and 1 at 3.15 Å) and 4 Am at 3.70 Å", "Si1": "3 Si (1 at 2.34 and 2 at 2.37 Å) and 6 Am (2 at 3.09 and 4 at 3.14 Å)", "Si2": "2 Si at 2.37 Å (112° apart) and 7 Am (4 at 3.05, 1 at 3.15 and 2 at 3.30 Å)"}, "lowest_mixture_of_other_formulas": [{"formula": "Am2Si3", "space_group": "Cmcm", "share_of_atoms": 0.714, "formation_energy_eV_per_atom": -0.592, "structure_is_by_analogy": true}, {"formula": "AmSi", "space_group": "Cmcm", "share_of_atoms": 0.286, "formation_energy_eV_per_atom": -0.62, "structure_is_by_analogy": true}], "energy_above_that_mixture_meV_per_atom": -13}, "notes_on_the_results": {"notes": ["The formation energy is relative to distorted double hcp Am (antiferromagnetic in r²SCAN, unlike the real metal) and diamond Si.", "The relaxed crystal is itself among the listed phases, one built by analogy with a form of Sm₃Si₄.", "Spin–orbit coupling's change in the states at the Fermi level is so large that it may come from a sharp peak in the density of states, and is then unreliable."]}, "run_times": {"relaxation_and_ground_state": ["r²SCAN single point, 7 runs (spin-polarised): from 22 s (7 atoms, 64 k-points) to 1.8 min (14 atoms, 96 k-points, light settings) on 4 vCPUs (Intel Xeon), summing to 6.9 min.", "r²SCAN single point, 8 runs (spin-polarised): from 18 s (14 atoms, 100 k-points, light settings) to 59 s (7 atoms, 640 k-points) on 16 vCPUs, summing to 3.8 min.", "r²SCAN relaxation, 2 runs (7 atoms, 320 k-points, spin-polarised): 33 s (7 steps) and 64 s (5 steps) on 16 vCPUs.", "r²SCAN single point with band energies (7 atoms, 640 k-points, bands at 294 k-points, spin-polarised): 25 s on 16 vCPUs (AMD EPYC).", "r²SCAN single point with density of states (7 atoms, 144 k-points, 1,152-point k-mesh for the density of states, spin-polarised): 21 s on 16 vCPUs (Intel Xeon).", "r²SCAN+SOC single point with density of states (7 atoms, 144 k-points, 1,152-point k-mesh for the density of states): 52 s on 16 vCPUs (AMD EPYC).", "Together these used 2.3 vCPU-hours."]}}